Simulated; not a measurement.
{"reaction": "SnMe3Et → SnMe3 + Et", "what": "Loss of Et from ethyltrimethyltin as a radical, in the gas", "ligands": {"Me": "methyl", "Et": "ethyl"}, "about": "Each species is calculated as one uncharged molecule in vacuum, in its lowest form found, whatever its form in a real solid, liquid or vapour. Molecules are chosen to fill series, and some have never been made.", "series": ["Loss of Et from MMe3Et as a radical, in the gas", "Loss of X from SnMe3X as a radical, in the gas", "Loss of Et from SnEtZ3 as a radical, in the gas"], "method": {"program": "The DFT code, in Gaussian basis sets, with all electrons and scalar relativity (X2C).", "structures": "Shapes, conformers and spins were searched with the learned potential OrbMol-v2. The lowest few of each spin were then relaxed in PBE0-D3(BJ), which also gave the harmonic vibrations. That used x2c-TZVPPall on C and H, and the energies' basis on other atoms.", "energies": "Single points on those structures, each with a search for lower electronic states, in x2c-TZVPPall (quadruple zeta from K on) with added diffuse functions, and with no counterpoise correction. Open shells are unrestricted, and so is a singlet where that lowers it. Each species has the spin that is lowest in ωB97M-V, which is the main method. ωB97M(2) is a double hybrid.", "CCSD(T)": "On restricted Hartree–Fock orbitals, in x2c-TZVPPall, plus MP2's change on going to x2c-QZVPPall with added diffuse functions. Hf to Hg instead have cc-pwCVTZ-PP and cc-pwCVQZ-PP, with core potentials. The valence is correlated, with any shells just under it, and the rest is frozen. It isn't extrapolated to a complete basis.", "thermal_terms": "An ideal gas at 1 bar, of rigid rotors with PBE0-D3(BJ)'s unscaled harmonic vibrations. The entropy of modes under about 100 cm⁻¹ is damped by Grimme's formula. Only one conformer counts, so entropies and free energies of floppy molecules are rough. All the methods share these terms, and the spin–orbit shift.", "charges_and_bond_orders": "Intrinsic charges and spin populations come from the DFT code's own form of intrinsic atomic orbitals, and bond orders are Wiberg–Mayer indices in similar orbitals.", "spin_orbit_coupling": "Its shift is that of self-consistent two-component PBE0, in a triple-zeta basis with spin–orbit core potentials on heavy atoms. A light degenerate radical has its first-order lowering instead, and a free F, Cl or Br atom has its hydride's shift plus that lowering (an atom's from the DFT code's built-in PBE atom)."}, "check_against_measurements": "On 36 measured main-group bond enthalpies (nearly all to H, halogens or alkyls, and none of them to Ga or In), ωB97M-V is off by a mean of 10 kJ/mol (3.1%), and passes the marks that were set beforehand. Its changes between like molecules are 18% off, and 40 of the 40 clear ones have the right sign. The other methods' mean errors are PBE0-D3(BJ) 4.7% on 39, r²SCAN-D4 5.4% on 39, ωB97M(2) 3.3%, CCSD(T) 3.3% on 38. Cases that the two ωB97M functionals were probably fitted to don't count for those.", "check_of_the_search": "Of 139 random reactions that were searched again, with 2.5 times the effort and other random starts, 0 of 263 species and 2 of 32 saddles came out over 4 kJ/mol lower. The largest fall in a barrier was 41 kJ/mol (13%). The reaction enthalpies moved by a mean of 0.1 kJ/mol (0.04%). That leaves out 1 whose repeat hadn't ended.", "products_less_reactants": {"enthalpy_at_298_K_kJ_per_mol": {"ωB97M-V": 273.6, "PBE0-D3(BJ)": 262.4, "r²SCAN-D4": 243.2, "ωB97M(2)": 280.0, "CCSD(T)": 278.3}, "agreement": "The 5 values agree on its sign. They span 37 kJ/mol, or 13% of ωB97M-V's.", "its_parts_kJ_per_mol": {"ωB97M-V electronic energy": 287.5, "spin–orbit shift": -0.2, "PBE0-D3(BJ) zero-point energy": -16.8, "heating to 298 K": 3.1}, "PBE0-D3(BJ)_entropy_at_298_K_J_per_mol_K": 180, "ωB97M-V_Gibbs_energy_at_1_bar_kJ_per_mol": {"298 K": 220, "500 K": 182, "700 K": 145}, "D3(BJ)_dispersion's_part_of_PBE0's_value_kJ_per_mol": 11.2}, "the_broken_bond_in_PBE0-D3(BJ)": {"ligand": "Et", "distances_Å": {"Sn–C": 2.159}, "bond_order": 0.86, "relaxed_force_constant_N_per_m": 204, "ligand's_intrinsic_charge_e": -0.28, "ligand's_Bader_charge_e": -0.38, "electronic_energy_to_part_the_unrelaxed_fragments_kJ_per_mol": 310, "their_relaxation_afterwards_kJ_per_mol": {"the rest": -1, "the ligand": -33}}, "ceilings_on_the_rate": {"method": "A rough ceiling, as no path was searched: the equilibrium constant, times the rate at which the two products would rejoin if every collision of hard spheres 5 Å across did so, and at most kT/h. A barrier to rejoining, a change of spin or the need to line up makes the real rate lower, perhaps by powers of ten. It's the forward rate alone, in the high-pressure limit, so a small molecule at a reactor's pressure can be far slower, and a surface far faster. The rates aren't checked against measurements, and an error of 10 kJ/mol changes one 8-fold at 300 °C. The methods share their entropies, whose error can be tenfold too, and isn't in the spread.", "200 °C": {"log10_of_the_rate_per_s": {"ωB97M-V": -10.8, "PBE0-D3(BJ)": -9.6, "r²SCAN-D4": -7.4, "ωB97M(2)": -11.5, "CCSD(T)": -11.3}, "spread_across_methods_in_powers_of_ten": 4.1, "in_ωB97M-V": {"set_by": "the products' parting", "ΔH_kJ_per_mol": 273, "log10_of_the_prefactor_of_exp(−ΔH/RT)_per_s": 19.4}}, "300 °C": {"log10_of_the_rate_per_s": {"ωB97M-V": -5.5, "PBE0-D3(BJ)": -4.5, "r²SCAN-D4": -2.8, "ωB97M(2)": -6.1, "CCSD(T)": -5.9}, "spread_across_methods_in_powers_of_ten": 3.4, "in_ωB97M-V": {"set_by": "the products' parting", "ΔH_kJ_per_mol": 272, "log10_of_the_prefactor_of_exp(−ΔH/RT)_per_s": 19.3}}, "400 °C": {"log10_of_the_rate_per_s": {"ωB97M-V": -1.8, "PBE0-D3(BJ)": -1.0, "r²SCAN-D4": 0.5, "ωB97M(2)": -2.3, "CCSD(T)": -2.2}, "spread_across_methods_in_powers_of_ten": 2.9, "in_ωB97M-V": {"set_by": "the products' parting", "ΔH_kJ_per_mol": 271, "log10_of_the_prefactor_of_exp(−ΔH/RT)_per_s": 19.2}}}, "species": [{"species": "SnMe3Et", "name": "ethyltrimethyltin", "formula": "C5H14Sn", "spin": "singlet", "starts_relaxed": {"by the learned potential": 24, "by DFT, until clearly higher": 3}, "in_PBE0-D3(BJ)": {"bonds_to_the_centre": [{"ligand": "Me", "count": 3, "distances_Å": {"Sn–C": 2.151}, "bond_order": 0.88, "relaxed_force_constant_N_per_m": 210, "ligand's_intrinsic_charge_e": -0.3}, {"ligand": "Et", "count": 1, "distances_Å": {"Sn–C": 2.159}, "bond_order": 0.86, "relaxed_force_constant_N_per_m": 204, "ligand's_intrinsic_charge_e": -0.28}], "angles_degrees": {"C–Sn–C": [109, 110, 111]}, "centre's_charge_e": {"intrinsic": 1.17, "Bader": 1.59}, "dipole_moment_D": 0.15, "highest_filled_level_eV": -7.18, "orbital_gap_eV": 6.84, "zero_point_energy_kJ_per_mol": 452.8, "entropy_at_298_K_J_per_mol_K": 449, "strongest_harmonic_infrared_bands_[cm⁻¹,km/mol]": [[531, 64], [776, 155], [3031, 47], [3057, 53], [3151, 53]], "atoms_Å": "Sn 0.000 0.000 0.000; C 0.622 -1.173 -1.692; H 1.697 -1.075 -1.846; H 0.109 -0.841 -2.595; H 0.391 -2.226 -1.528; C 1.056 -0.672 1.749; H 2.131 -0.563 1.607; H 0.758 -0.089 2.620; H 0.837 -1.723 1.942; C -2.116 -0.230 0.301; H -2.446 0.362 1.155; H -2.357 -1.277 0.490; H -2.664 0.098 -0.583; C 1.982 2.285 -0.616; C 0.496 2.069 -0.366; H 2.585 1.966 0.238; H 2.218 3.337 -0.801; H 2.331 1.719 -1.484; H -0.094 2.407 -1.222; H 0.158 2.651 0.495"}}, {"species": "SnMe3", "name": "trimethyltin", "formula": "C3H9Sn", "spin": "doublet", "⟨S²⟩_in_ωB97M-V": 0.752, "starts_relaxed": {"by the learned potential": 16, "by DFT, until clearly higher": 1}, "in_PBE0-D3(BJ)": {"bonds_to_the_centre": [{"ligand": "Me", "count": 3, "distances_Å": {"Sn–C": 2.164}, "bond_order": 0.91, "relaxed_force_constant_N_per_m": 194, "ligand's_intrinsic_charge_e": -0.28}], "angles_degrees": {"C–Sn–C": [108]}, "centre's_charge_e": {"intrinsic": 0.84, "Bader": 1.14}, "centre's_intrinsic_spin_population": 0.81, "dipole_moment_D": 0.38, "highest_filled_level_eV": -5.3, "orbital_gap_eV": 2.93, "zero_point_energy_kJ_per_mol": 280.2, "entropy_at_298_K_J_per_mol_K": 373, "strongest_harmonic_infrared_bands_[cm⁻¹,km/mol]": [[513, 70], [776, 134], [3052, 39], [3145, 23], [3166, 16]], "atoms_Å": "Sn 0.000 0.000 0.000; C 1.465 -0.328 1.559; H 2.473 -0.183 1.174; H 1.284 0.391 2.361; H 1.377 -1.337 1.961; C -1.965 -0.223 0.880; H -2.063 0.494 1.698; H -2.096 -1.230 1.273; H -2.740 -0.026 0.140; C 0.196 2.050 -0.667; H -0.552 2.279 -1.426; H 0.046 2.709 0.191; H 1.188 2.225 -1.080"}}, {"species": "Et", "name": "ethyl radical", "formula": "C2H5", "smiles": "[CH2]C", "spin": "doublet", "⟨S²⟩_in_ωB97M-V": 0.753}], "run_times": ["search over shapes, conformers and spins, with the learned potential OrbMol-v2, 3 runs (7 to 20 atoms): 14 to 104 s each on 4 vCPUs (AMD EPYC, Intel Xeon).", "PBE0-D3(BJ) relaxations and vibrations, in the DFT code (20 atoms): 227 s on 8 vCPUs (AMD EPYC).", "single points in four functionals, with PBE0's charges and bond orders, in the DFT code (20 atoms): 117 s on 8 vCPUs (AMD EPYC).", "PBE0-D3(BJ) relaxations and vibrations, in the DFT code, 2 runs (7 to 13 atoms): 20 to 248 s each on 4 vCPUs (AMD EPYC).", "single points in four functionals, with PBE0's charges and bond orders, in the DFT code, 2 runs (7 to 13 atoms): 19 to 102 s each on 4 vCPUs (AMD EPYC).", "PBE0 single points without and with spin–orbit coupling, in the DFT code (20 atoms): 16 s on 8 vCPUs (AMD EPYC).", "CCSD(T) in a triple-zeta basis, and MP2 in a quadruple-zeta one, in the DFT code, 2 runs (13 to 20 atoms): 183 to 361 s each on 16 vCPUs (AMD EPYC).", "PBE0 single points without and with spin–orbit coupling, in the DFT code, 2 runs (7 to 13 atoms): 6 to 35 s each on 4 vCPUs (AMD EPYC).", "CCSD(T) in a triple-zeta basis, and MP2 in a quadruple-zeta one, in the DFT code (7 atoms): 9 s on 4 vCPUs (AMD EPYC).", "PBE0-D3(BJ) single points of the two unrelaxed fragments, in the DFT code (13 atoms): 9 s on 4 vCPUs (AMD EPYC)."]}